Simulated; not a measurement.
{"formula": "RbFeMo2O8", "space_group": "P-3m1", "property": "relaxed structure and ground state", "method": {"name": "PBE+U (U = 3.5 eV on Fe and 4.38 eV on Mo)", "program": "dft", "in_general": "The crystal is relaxed with density functional theory in a plane-wave PAW code, using PBE+U, with spin. That is PBE, a GGA functional, with Dudarev's U of 2.4 eV on V, 2.8 eV on Cr, 3.9 eV on Mn, 3.5 eV on Fe, 3.32 eV on Co, 6.2 eV on Ni, 4.38 eV on Mo and 6.2 eV on W. DFT starts from a learned potential's guess (PET-MAD or PET-OMat) where that lies near the starting structure, and from the starting structure too where the guess goes far. A few collinear magnetic orders are tried wherever a moment survives, and the relaxation keeps the starting symmetry unless such an order, or an order of the orbitals, lowers it. All this is at 0 K, for perfectly ordered crystals, without zero-point energy, spin–orbit coupling or long-range dispersion forces. Each U acts on the metal's d orbitals, made orthogonal to its neighbours' orbitals. The values are those that Wang et al. use (2021, Sci. Rep. 11, 15496), but we refitted V's, Cr's and Fe's to measured enthalpies, since theirs act on other orbitals and are too strong on these. With a U the d electrons can settle in several states. So where a magnetic ion's electrons have a choice of orbitals, or a magnet has little or no gap, the DFT code searches for the lowest state within the cell. Where its orbitals have less symmetry than the crystal, the atoms are free to follow.", "caveats": ["The reference energies of O₂, F₂, Cl₂ and each metal with a U, and most values of U, were fitted to measured formation enthalpies, which may have included this crystal's."]}, "structure": {"cell": {"a": 5.765, "c": 7.8}, "sites": [["Rb", "1a", 0, 0, 0], ["Fe", "1b", 0, 0, 0.5], ["Mo", "2d", "1/3", "2/3", 0.2759], ["O", "2d", "1/3", "2/3", 0.0536], ["O", "6i", 0.1627, 0.8373, 0.3465]], "relaxed_in": "PBE+U (U = 3.5 eV on Fe and 4.38 eV on Mo)", "starting_structure": "a calculated one from the Materials Project", "before_relaxation": {"space_group": "P-3m1", "cell": {"a": 5.788, "c": 7.877}, "sites": [["Rb", "1a", 0, 0, 0], ["Fe", "1b", 0, 0, 0.5], ["Mo", "2d", "1/3", "2/3", 0.2791], ["O", "2d", "1/3", "2/3", 0.0568], ["O", "6i", 0.1614, 0.8386, 0.3486]]}}, "values": {"volume_Å3_per_atom": 18.71, "density_g_per_cm3": 3.41, "formation_energy_eV_per_atom": -2.009, "band_gap_eV": 2.29, "least_direct_gap_eV": 2.3, "magnetic_order": "antiferromagnetic", "net_spin_moment_μB_per_formula_unit": 0.0, "largest_atomic_spin_moment_μB": 3.97}, "notes_on_the_results": {"notes": ["Relaxed RbFeMo₂O₈: space group P-3m1, 12 atoms in the primitive cell, 18.71 Å³ per atom, 3.41 g/cm³", "Neighbours: Rb has 12 O (6 at 3.15 and 6 at 3.35 Å). Fe has 6 O at 2.02 Å [FeO₆ octahedron]. Mo has 4 O (1 at 1.73 and 3 at 1.79 Å) [MoO₄ tetrahedron]. O1 has 1 Mo at 1.73 Å and 3 Rb at 3.35 Å. O2 has 1 Mo at 1.79 Å, 1 Fe at 2.02 Å (Mo–O–Fe 162°) and 1 Rb at 3.15 Å. The shortest Fe–Mo distance is 3.76 Å, Rb–Fe 3.90 Å and Rb–Mo 3.96 Å.", "Formation energy: −2.009 eV per atom, from bcc Rb (space group Im-3m), Fe's fitted energy, Mo's fitted energy and O₂'s fitted energy.", "Magnetism: antiferromagnetic, with no net moment. Spins are opposed in 2/3 of the Fe–Fe pairs at 5.77 Å and in all at 7.80 Å. The spins form alternating (011) layers, 4.2 Å apart. The moments within atomic spheres, whose radii are about 0.4 of each atom's shortest bond and so grow with it, are Fe ±3.97, O2 ±0.06 μB.", "This is the lowest state found from five collinear starts. On the structure relaxed from parallel spins, rougher runs with fewer k-points give the states these energies in meV per Fe, by the share of Fe–Fe pairs that are opposed: this order (2/3 at 5.77 Å and all at 7.80 Å), −1.9; 2/3 at 5.77 Å and none at 7.80 Å, −1.8; none at 5.77 Å and all at 7.80 Å, 0.0; parallel, 0. With the full k-points, and relaxed only where that promised a gain, this state lies 1.8 meV per Fe below parallel spins. Relaxing this order promised next to no gain, so its structure is the one to which the parallel start relaxed. The list leaves out the state without moments, which lies at +2536.", "Occupations of the d shells' natural orbitals, out of 1 for each spin, with U = 3.5 eV on Fe and 4.38 eV on Mo: Fe, majority 1.00, 0.99 × 4 and minority 0.24 × 2, 0.11, 0.10 × 2; Mo, majority 0.42 × 2, 0.40, 0.39, 0.38 and minority 0.42 × 2, 0.40, 0.38 × 2.", "Band gap (PBE+U): 2.29 eV, indirect. The least direct gap is 2.30 eV. That is in the zone of the magnetic cell, which is twice as large as the crystal's primitive cell and folds its bands."]}, "run_times": {"this_calculation": ["PBE+U single point, 8 runs (spin-polarised): from 6 s (12 atoms, 48 k-points) to 23 s (24 atoms, 24 k-points, light settings) on 4 vCPUs, summing to 1.9 min.", "PBE+U single point (24 atoms, 144 k-points, spin-polarised): 13 s on 16 vCPUs (AMD EPYC).", "PBE+U relaxation (12 atoms, 48 k-points, spin-polarised, 7 steps): 13 s on 4 vCPUs (AMD EPYC).", "PBE+U single point, 2 runs (12 atoms): 4 s (36 k-points, light settings) and 10 s (48 k-points, spin-polarised) on 4 vCPUs.", "PBE+U single point with band energies, 2 runs (24 atoms, 144 k-points, spin-polarised): 18 s (bands at 58 k-points) and 45 s (bands at 75 k-points) on 16 vCPUs.", "Together these used 30 vCPU-minutes."]}}